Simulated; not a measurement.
{"formula": "Bi6GeTe10", "space_group": "R-3m", "property": "spin–orbit splittings at the band edges", "method": {"name": "r²SCAN with spin–orbit coupling", "program": "dft", "known_error": "In our tests on 11 semiconductors with no atom heavier than tellurium, r²SCAN's split-off energies were typically 5% under the measured ones (in Carrier and Wei, arXiv:cond-mat/0403409), while its gaps are usually too narrow, and its spin splittings have had only one test against measurement (Sakano et al., arXiv:1205.3005)."}, "notes": ["The bands, and so the gap, were made self-consistent with spin–orbit coupling, with no atom moved.", "The remaining notes are on the crystal's structure and ground state.", "Without spin–orbit coupling, the gap in r²SCAN+rVV10 of a compound of Pb, Bi or Po can be far wider than the real one, as it is in PbTe and Bi₂Te₃.", "With spin–orbit coupling a gap in r²SCAN+rVV10 is usually too narrow, so it needn't be nearer the real one than the gap without."], "structure": {"cell": {"a": 4.37, "c": 104.72}, "sites": [["Bi", "6c", 0, 0, 0.2365], ["Bi", "6c", 0, 0, 0.2979], ["Bi", "6c", 0, 0, 0.4693], ["Ge", "3a", 0, 0, 0], ["Te", "6c", 0, 0, 0.0519], ["Te", "6c", 0, 0, 0.1164], ["Te", "6c", 0, 0, 0.1809], ["Te", "6c", 0, 0, 0.349], ["Te", "6c", 0, 0, 0.4137]], "relaxed_in": "r²SCAN+rVV10", "starting_structure": "a guess, made by putting other elements into another crystal's structure, and relaxing or resizing it with learned potentials"}, "values": {"r²SCAN_gap_without_the_coupling_eV": 0.78, "r²SCAN_gap_with_the_coupling_eV": 0.0}, "ground_state": {"method": "r²SCAN+rVV10", "program": "dft", "energy_above_hull_meV_per_atom": 7, "magnetic_order": "none"}, "notes_on_the_results": {"notes": ["With the coupling any gap is under 0.05 eV in this functional, so there are no band edges to tell of."]}, "run_times": {"this_property": ["r²SCAN single point, 2 runs (17 atoms): 13 s (49 k-points) and 19 s (100 k-points) on 4 vCPUs (AMD EPYC).", "r²SCAN single point with band energies (17 atoms, 49 k-points, bands at 35 k-points): 15 s on 16 vCPUs (AMD EPYC).", "r²SCAN single point with band energies (17 atoms, 49 k-points, bands at 3 k-points): 13 s on 4 vCPUs (AMD EPYC).", "r²SCAN+SOC single point with band energies (17 atoms, 49 k-points, with a search for the band edges over many further k-points): 99 s on 16 vCPUs (AMD EPYC).", "Together these used 33 vCPU-minutes."]}}